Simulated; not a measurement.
{"formula": "Zn3In2Se6", "space_group": "R3", "property": "point defect", "of": {"defect": "interstitial Se"}, "method": {"name": "HSE06 supercell at one k-point, with the atoms held where r²SCAN+rVV10 left them after a search in PBEsol, and corrected for its size", "program": "VASP 6.6.1, with our DFT code for the band gap and the permittivities, and pydefect 0.10.1 for the correction"}, "notes": ["Charges from +4 to −2 were calculated, in a supercell of 55 atoms whose images lie 10.4 Å apart. There, at one mean-value k-point, away from Γ, VASP relaxed 24 defect structures with PBEsol, and then, with r²SCAN+rVV10, the best at each charge that the defect held. A relaxation stops, often at its first step in the second functional, once it is predicted to gain under 4 meV more in the first or 8 meV in the second, and that gain is counted. One that runs out of steps may have up to 50 meV left. The size correction (after Kumagai and Oba) uses a static permittivity of 9.7 to 11.1 by axis.", "Each charge's spin was chosen at a k-point that splits degenerate levels, and in PBEsol unless another came close there, so a higher one may be the true one. Only its likeliest places were calculated, so a lower one may have been missed. Only the nearest neighbours are listed, so longer bonds may be left out.", "The remaining notes are on the crystal's structure and ground state.", "The gap in r²SCAN+rVV10 is typically 20 to 30% too narrow, by our tests."], "caution": "Some of these results are doubtful; see the notes after them.", "structure": {"cell": {"a": 6.956, "c": 19.848}, "sites": [["Zn", "9b", 0.0016, 0.3139, 0], ["In", "3a", 0, 0, 0.1632], ["In", "3a", 0, 0, 0.4964], ["Se", "3a", 0, 0, 0.2957], ["Se", "3a", 0, 0, 0.6279], ["Se", "3a", 0, 0, 0.9503], ["Se", "9b", 0.0363, 0.3699, 0.456]], "relaxed_in": "r²SCAN+rVV10", "starting_structure": "a calculated one, made by putting other elements into a structure from the Materials Project or the Crystallography Open Database and relaxing it with the learned potential PET-OMat"}, "values": {"host_band_gap_eV": 1.88, "stable_charges": [2, 1, 0], "transition_levels": [{"charges": "+2/+1", "above_valence_band_eV": 0.52, "below_conduction_band_eV": 1.37}, {"charges": "+1/0", "above_valence_band_eV": 0.58, "below_conduction_band_eV": 1.3}]}, "ground_state": {"method": "r²SCAN+rVV10", "program": "our DFT code", "energy_above_hull_meV_per_atom": 19, "magnetic_order": "none"}, "notes_on_the_results": {"notes": ["VASP then ran HSE06 on three of the defect's structures and on the perfect cell, with the atoms held. Those are the states that were stable in r²SCAN or might become so, and the hybrid hasn't tested any other charge. The valence-band top is the perfect cell's highest level, moved by r²SCAN's step from its k-point to the true top, and the gap of 1.9 eV is HSE06's by our DFT code.", "As the Fermi level rises through the gap, the defect's charge goes from +2 to +1, then 0. (+2/+1) lies 0.52 eV above the valence-band top and 1.37 eV below the conduction-band bottom. (+1/0) lies 0.58 eV above the valence-band top and 1.30 eV below the conduction-band bottom. No negative state was found to be stable in the gap.", "Counting from the valence-band top, the study from r²SCAN+rVV10's energies, in the same gap, has (+2/+1) at 0.43 eV; (+1/0) at 0.58 eV.", "At a charge of 0, it has 2 Se at 2.38 to 2.87 Å and 1 Zn at 2.42 Å, and one Se atom has moved 1.2 Å away from it. At a charge of +1, with one unpaired electron and 54% of the atoms' spin on one Se, it has 2 Se at 2.40 to 2.70 Å and 1 Zn at 2.69 Å, and one Se atom has moved 0.8 Å away from it. At a charge of +2, it has 3 Se at 2.52 to 2.59 Å.", "The charge +1 is stable by only 0.03 eV, which is within this method's error, so it may not be stable at all."], "on_the_method": {"known_error": "This sort of defect wasn't checked systematically, but donors' levels deeper than 0.1 eV were 0.3 eV from measured ones on average, and anion vacancies' 0.5 eV."}}, "run_times": {"this_property": ["Our DFT code, r²SCAN single point, 2 runs (11 atoms): 11 s (50 k-points) and 24 s (162 k-points) on 4 vCPUs (AMD EPYC).", "Our DFT code, r²SCAN single point with band energies, 4 runs (11 atoms): from 11 s (50 k-points, bands at 3 k-points) to 28 s (81 k-points, bands at 4 k-points) on 4 vCPUs, summing to 77 s.", "Our DFT code, HSE06 single point (11 atoms, 4×4×4 k-mesh): 53 s on 16 vCPUs (AMD EPYC).", "Our DFT code, r²SCAN DFPT Γ-point phonons, permittivity and Born charges with their ground state (11 atoms, 98 k-points, further k-points of its own for the field's response): 72 s on 16 vCPUs (AMD EPYC).", "pydefect, finite-size charge corrections, 27 runs: 2 to 4 s each on 4 vCPUs, summing to 78 s.", "Its runs, timed or not, include those on the perfect crystal, and the semilocal search for the defect's structures."]}}